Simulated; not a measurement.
{"formula": "Li2MnV(PO4)2F2", "space_group": "P-1", "property": "magnetic ordering temperature, exchange couplings and magnons", "method": {"name": "r²SCAN+U (U = 1.7 eV on Mn and 1 eV on V) fit to collinear orders' energies, with a classical Monte Carlo", "program": "The DFT code and UppASD 6.0.2", "known_error": "On oxides and fluorides with a U it was mostly too low, and came within a quarter of the measured ordering temperature for 7 of 9 in our first test but only 1 of 11 in a second, where it gave 0.1 to 2 times the measured one, and it was far too high for a ferromagnetic iodide."}, "notes": ["The couplings are from the energies of collinear orders, with the relaxed crystal held. 28 runs were made, in cells of up to 32 atoms. The k-meshes have 60 to 120 points.", "The magnons are from linear spin-wave theory without anisotropy.", "The Curie–Weiss temperature is much rougher than an ordering temperature, and can have the wrong sign where couplings compete.", "A coupling's neighbours are the number of such pairs that an atom of its first site has, on average.", "With a U the couplings and magnons may still be too strong. Classical spins order too low, which can hide that in the temperature.", "The remaining notes are on the crystal's structure and ground state.", "In our tests on oxides, the gap in r²SCAN with a U missed measured ones by 0.5 eV on average, and was about as often too wide as too narrow.", "r²SCAN+U can choose the wrong magnetic order, or give one to a crystal that really has none."], "structure": {"cell": {"a": 5.18, "b": 5.229, "c": 7.31, "alpha": 109.87, "beta": 104.66, "gamma": 98.18}, "sites": [["Li", "2i", 0.4147, 0.0679, 0.6843], ["Mn", "1a", 0, 0, 0], ["V", "1h", 0.5, 0.5, 0.5], ["P", "2i", 0.0484, 0.3718, 0.7361], ["O", "2i", 0.1334, 0.6748, 0.8925], ["O", "2i", 0.1432, 0.1699, 0.838], ["O", "2i", 0.2077, 0.336, 0.5814], ["O", "2i", 0.2647, 0.7274, 0.3794], ["F", "2i", 0.3875, 0.1761, 0.2457]], "relaxed_in": "r²SCAN+U (U = 1.7 eV on Mn and 1 eV on V)", "starting_structure": "a calculated one from the Materials Project"}, "values": {"neel_temperature_K": 24, "mean_field_temperature_K": 41, "curie_weiss_temperature_K": 12, "model_keeps_the_order": true, "magnon_bandwidth_meV": 13, "fastest_magnon_speed_km_per_s": 2.7, "slowest_magnon_speed_km_per_s": 0.5, "mean_spins_with_what_they_induce_μB": {"Mn": 4.0, "V": 2.0}, "chief_couplings": [{"pair": "Mn–V", "distance_Å": 3.7, "neighbours": 2, "spins": "opposed", "J_meV": -1.92}, {"pair": "Mn–V", "distance_Å": 5.21, "neighbours": 2, "spins": "opposed", "J_meV": 0.14}, {"pair": "Mn–V", "distance_Å": 5.53, "neighbours": 2, "spins": "parallel", "J_meV": 0.3}, {"pair": "Mn–V", "distance_Å": 6.02, "neighbours": 2, "spins": "parallel", "J_meV": 3.14}, {"pair": "V–V", "distance_Å": 5.18, "neighbours": 2, "spins": "parallel", "J_meV": 0.23}, {"pair": "V–V", "distance_Å": 6.82, "neighbours": 2, "spins": "opposed", "J_meV": 0.09}, {"pair": "V–V", "distance_Å": 7.31, "neighbours": 2, "spins": "opposed", "J_meV": 0.09}, {"pair": "V–V", "distance_Å": 7.4, "neighbours": 2, "spins": "parallel", "J_meV": -0.05}, {"pair": "Mn–Mn", "distance_Å": 5.23, "neighbours": 2, "spins": "opposed", "J_meV": -0.07}, {"pair": "Mn–Mn", "distance_Å": 6.82, "neighbours": 2, "spins": "opposed", "J_meV": 0.09}, {"pair": "Mn–Mn", "distance_Å": 7.31, "neighbours": 2, "spins": "opposed", "J_meV": 0.09}, {"pair": "Mn–Mn", "distance_Å": 7.4, "neighbours": 2, "spins": "parallel", "J_meV": 0.15}]}, "ground_state": {"method": "r²SCAN+U", "program": "dft", "energy_above_hull_meV_per_atom": 8, "magnetic_order": "antiferromagnetic"}, "notes_on_the_results": {"notes": ["They are fitted to E = −Σ J e·e over pairs of unit vectors, so a positive J favours parallel spins. There are 16 couplings, out to 7.4 Å, which take in those of longer bonds. Of the couplings, 4 are too small to tell from none, and taken as none. The fit has no separate term for 2 bonds within that reach, the shortest at 7.18 Å, so their couplings are either missing or taken in by others. The fit misses the energies by 0.03 meV per spin, where those energies span 10 meV per spin.", "All of one atom's couplings add up to: Mn +10.5, V +10.5 meV. In such a sum each counts as positive where it favours this order. In the model, parallel spins lie 3.3 meV per spin above this order, with the structure held.", "In the model this order is stable against every small turn, so no spiral, canting or other order lies lower.", "With the same couplings, quantum spins that all had one S would have mean-field and Curie–Weiss temperatures (S + 1)/S times as large as these classical ones. But the model's moments differ in size, and if the real spins do too, no such factor holds."]}, "run_times": {"this_property": ["r²SCAN+U single point, 27 runs (spin-polarised): from 12 s (32 atoms, 72 k-points) to 82 s (32 atoms, 64 k-points) on 16 vCPUs, summing to 20 min.", "UppASD, classical Heisenberg Monte Carlo temperature scan with the model's ground state and spin waves (4 spins and 32 couplings per cell, supercells of some thousands of spins): 16 s on 16 vCPUs (Intel Xeon).", "Together these used 5.5 vCPU-hours."]}}